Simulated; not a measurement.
{"formula": "Hg3SiO2F6", "space_group": "P-3m1", "property": "orbital make-up of the electronic states", "method": {"name": "r²SCAN+rVV10, with Löwdin's projections of the states", "program": "our DFT code", "known_error": "In our tests on 61 crystals, our DFT code and VASP agreed within 0.05 eV on a centre and 1 point on a share nine times in ten, but another choice of orbitals often changes a share by 10 to 60% of itself, and typically moves a centre by 0.1 eV, or by 0.3 for an early metal's d and 0.7 for a metal's p."}, "notes": ["Our DFT code projects the states on free atoms' orbitals, made orthogonal by Löwdin's method, and our own script averages over energy, so counts and shares are approximate.", "A shell's centre is the mean energy of the middle 80% of its filled states, over all its element's atoms, and its marks are the means around their 10% and 90% points. Its count includes its share of the bonds, so a formally empty shell has one too.", "What a shell has below the lowest energy that is counted, as in the 2s bands of N, O and F, is left out, so its count can be short.", "Energies are from the valence-band top, and states are counted down to −12 eV, or −17 for Hg 5d. A shell may have gaps between its marks, so its centre is a mean and needn't be a level. Weight in a distant band can pull a mark far out, and the centre too.", "The shares of the highest filled and the lowest empty state are means over any states that are degenerate with them. Those within 0.3 eV can differ, since a flatter band nearby can outweigh that state.", "These states are calculated without spin–orbit coupling, which would split Hg 5d.", "The remaining notes are on the crystal's structure and ground state.", "The gap of a halide in r²SCAN+rVV10 is typically 25 to 35% too narrow, by our tests."], "caution": "Some of these results are doubtful; see the notes after them.", "values": {"filled_shells": {"Hg 5d": {"electrons_per_atom": 9.8, "centre_eV": -4.25, "lower_mark_eV": -5.9, "upper_mark_eV": -2.0}, "Si 3p": {"electrons_per_atom": 0.6, "centre_eV": -4.78, "lower_mark_eV": -5.7, "upper_mark_eV": -2.5}, "O 2p": {"electrons_per_atom": 5.1, "centre_eV": -2.44, "lower_mark_eV": -6.4, "upper_mark_eV": -0.2}, "F 2p": {"electrons_per_atom": 5.7, "centre_eV": -2.86, "lower_mark_eV": -5.6, "upper_mark_eV": -1.1}}, "shares_within_0.3_eV_of_the_valence_band_top_percent": {"O 2p": 40, "Hg 5d": 23, "F 2p": 22, "the rest": 15}, "shares_within_0.3_eV_of_the_conduction_band_bottom_percent": {"O 2p": 20, "Hg 5d": 10, "F 2p": 1, "the rest": 67}, "shares_of_the_highest_filled_state_percent": {"O 2p": 54, "Hg 5d": 20, "F 2p": 9, "the rest": 17}, "shares_of_the_lowest_empty_state_percent": {"O 2p": 22, "Hg 5d": 12, "the rest": 66}}, "structure": {"cell": {"a": 6.755, "c": 4.601}, "sites": [["Hg", "3e", 0.5, 0, 0], ["Si", "1b", 0, 0, 0.5], ["O", "2d", "1/3", "2/3", 0.1341], ["F", "6i", 0.1193, 0.8807, 0.7096]], "relaxed_in": "r²SCAN+rVV10", "starting_structure": "a calculated one, made by putting other elements into a structure from the Materials Project or the Crystallography Open Database and relaxing it with the learned potential PET-OMat"}, "ground_state": {"method": "r²SCAN+rVV10", "program": "our DFT code", "energy_above_hull_meV_per_atom": 0, "magnetic_order": "none"}, "notes_on_the_results": {"notes": ["The rest of the states lies in shells that aren't named, such as most elements' outer s, or in no orbital, as between the atoms. At the conduction-band bottom it is so large that the named shells are a poor description. Most metals' empty p shells aren't projected on, so their neighbours' counts and shares take in part of that weight."]}, "run_times": {"this_property": ["Our DFT code, r²SCAN+rVV10 single point with density of states (12 atoms, 150 k-points, 1,200-point k-mesh for the density of states): 22 s on 16 vCPUs (Intel Xeon)."]}}